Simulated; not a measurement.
{"formula": "RbKCeCl6", "space_group": "P-31c", "property": "orbital make-up of the electronic states", "method": {"name": "r²SCAN+rVV10, with Löwdin's projections of the states", "program": "our DFT code", "known_error": "In our tests on 61 crystals, our DFT code and VASP agreed within 0.05 eV on a centre and 1 point on a share nine times in ten, but another choice of orbitals often changes a share by 10 to 60% of itself, and typically moves a centre by 0.1 eV, or by 0.3 for an early metal's d and 0.7 for a metal's p."}, "notes": ["Our DFT code projects the states on free atoms' orbitals, made orthogonal by Löwdin's method, and our own script averages over energy, so counts and shares are approximate.", "A shell's centre is the mean energy of the middle 80% of its filled states, over all its element's atoms, and its marks are the means around their 10% and 90% points. Its count includes its share of the bonds, so a formally empty shell has one too.", "Energies are from the valence-band top, and states are counted down to −12 eV, or −17 for Rb 4p, K 3p, Ce 5d and Cl 3p. A shell may have gaps between its marks, so its centre is a mean and needn't be a level. Weight in a distant band can pull a mark far out, and the centre too.", "The shares of the highest filled and the lowest empty state are means over any states that are degenerate with them. Those within 0.3 eV can differ, since a flatter band nearby can outweigh that state.", "The rest of the states lies in shells that aren't named, such as most elements' outer s, or in no orbital, as between the atoms. Most metals' empty p shells aren't projected on, so their neighbours' counts and shares take in part of that weight.", "The d shell of Ce is wide enough to take in part of the neighbours' states, so its weight in the filled states can be too high.", "These states are calculated without spin–orbit coupling, which would split Ce 4f and Rb 4p.", "The remaining notes are on the crystal's structure and ground state.", "The gap of a halide in r²SCAN+rVV10 is typically 25 to 35% too narrow, by our tests."], "structure": {"cell": {"a": 7.702, "c": 12.206}, "sites": [["Rb", "2b", 0, 0, 0], ["K", "2c", "1/3", "2/3", 0.25], ["Ce", "2d", "2/3", "1/3", 0.25], ["Cl", "12i", 0.0469, 0.3905, 0.6282]], "relaxed_in": "r²SCAN+rVV10", "starting_structure": "a calculated one from the Alexandria database"}, "values": {"filled_shells": {"Rb 4p": {"electrons_per_atom": 6.0, "centre_eV": -8.15, "lower_mark_eV": -8.2, "upper_mark_eV": -8.1}, "K 3p": {"electrons_per_atom": 6.0, "centre_eV": -10.87, "lower_mark_eV": -10.9, "upper_mark_eV": -10.8}, "Ce 5d": {"electrons_per_atom": 2.0, "centre_eV": null, "lower_mark_eV": null, "upper_mark_eV": -1.2}, "Ce 4f": {"electrons_per_atom": 1.0, "centre_eV": -0.6, "lower_mark_eV": -0.8, "upper_mark_eV": -0.4}, "Cl 3p": {"electrons_per_atom": 5.5, "centre_eV": -0.86, "lower_mark_eV": -1.8, "upper_mark_eV": -0.2}}, "shares_within_0.3_eV_of_the_valence_band_top_percent": {"Cl 3p": 98, "Ce 4f": 1, "the rest": 1}, "shares_within_0.3_eV_of_the_conduction_band_bottom_percent": {"Ce 4f": 97, "Cl 3p": 3}, "shares_of_the_highest_filled_state_percent": {"Cl 3p": 98, "Ce 4f": 1, "the rest": 1}, "shares_of_the_lowest_empty_state_percent": {"Ce 4f": 100}}, "ground_state": {"method": "r²SCAN+rVV10", "program": "our DFT code", "energy_above_hull_meV_per_atom": 40, "magnetic_order": "none"}, "notes_on_the_results": {"notes": ["Part of Ce 5d lies far down, among the s bands, which pull its lower mark down to −13.2 eV, and can pull its centre too, which comes out at −3.26 eV, so neither is given as a value.", "The highest energy at which Rb 4p holds most of the states is −8.08 eV, and the next band begins 6.10 eV above that. The highest energy at which K 3p holds most of the states is −10.83 eV, and the next band begins 2.65 eV above that."]}, "run_times": {"this_property": ["Our DFT code, r²SCAN+rVV10 single point with density of states (18 atoms, 48 k-points, 405-point k-mesh for the density of states): 39 s on 16 vCPUs (Intel Xeon)."]}}